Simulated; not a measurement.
{"formula": "FeB", "space_group": "I4_1/amd", "property": "electric field gradients and quadrupole couplings", "method": {"name": "r²SCAN", "program": "dft", "known_error": "In our tests on 74 crystals, none a known magnet or with a U, 83 quadrupole couplings lay typically 10% from the measured ones, but small ones can be far off, and in four salts with nearly degenerate d orbitals Fe's Mössbauer splittings were mostly 1.6 to 3 times too large."}, "notes": ["The gradients are for atoms at rest. Vzz is the tensor's principal value of largest size. A coupling is the size of eQVzz/h, for the isotope's tabulated quadrupole moment Q (Stone, IAEA, INDC(NDS)-0833, 2021).", "The gradients are those of the magnetic state, whose order, uneven filling of the orbitals or slight distortion can give a site a gradient or an asymmetry that the structure's symmetry forbids. Where it makes a site's atoms differ, the largest is given. An NQR line leaves out the hyperfine field of that order, which would split it.", "The remaining notes are on the crystal's structure and ground state.", "r²SCAN puts the magnetic metals Cr, Fe and Co too low in energy beside many of their compounds, so one that has been made can seem unstable, most of all where that element is among its competing phases.", "r²SCAN can give a metal moments that are too large, or that the real one lacks, and can choose the wrong order."], "caution": "Some of these results are doubtful; see the notes after them.", "values": {"sites": {"Fe": {"Vzz_1e21_V_per_m2": -2.02, "asymmetry": 0.09}, "B": {"Vzz_1e21_V_per_m2": 0.4, "asymmetry": 0.82, "Vzz_axis": "at right angles to c", "isotope": "11B", "quadrupole_coupling_size_MHz": 0.39, "highest_NQR_line_MHz": 0.216}}}, "structure": {"origin_choice": 2, "cell": {"a": 2.919, "c": 15.321}, "sites": [["Fe", "8e", 0, 0.25, 0.0736], ["B", "8e", 0, 0.25, 0.2173]], "relaxed_in": "r²SCAN", "starting_structure": "a calculated one from the Open Quantum Materials Database"}, "ground_state": {"method": "r²SCAN", "program": "dft", "energy_above_hull_meV_per_atom": 8, "magnetic_order": "ferromagnetic"}, "notes_on_the_results": {"notes": ["By Löwdin's projections, B's p orbital along the axis of Vzz holds 0.93 electrons, and the two across it 0.95 each on average. These counts move charge from anions to cations, so they compare only between sites with like neighbours, and to about 0.03 electron. In our tests an imbalance of under 0.2 electron followed the gradient poorly.", "At Fe, a coarser mesh of k-points may change the gradient by up to a quarter, or by 0.04 × 10²¹ V/m² where it is small.", "Where the asymmetry is near 1, Vzz's sign and axis say little.", "The remaining notes are on the crystal's structure and ground state.", "The crystal lies 8 meV per atom above another structure of this formula, one from the Materials Project in space group Cmcm."]}, "run_times": {"this_property": ["r²SCAN single point with electric field gradients, 2 runs (8 atoms, spin-polarised): 26 s (3,125 k-points) and 43 s (6,400 k-points) on 16 vCPUs (AMD EPYC).", "r²SCAN single point (8 atoms, 1,600 k-points, spin-polarised): 42 s on 4 vCPUs (AMD EPYC).", "Together these used 21 vCPU-minutes."]}}